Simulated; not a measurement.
{"formula": "C5H6N6", "space_group": "P2/c", "property": "electric field gradients and quadrupole couplings", "method": {"name": "r²SCAN+rVV10", "program": "dft", "known_error": "In our tests on 74 crystals, 83 quadrupole couplings of various elements lay typically 10% from the measured ones, and within 25% four times in five, though small ones can be far off."}, "notes": ["The gradients are for atoms at rest. Vzz is the tensor's principal value of largest size. A coupling is the size of eQVzz/h, for the isotope's tabulated quadrupole moment Q (Stone, IAEA, INDC(NDS)-0833, 2021). A site's number counts its element's sites in the structure's order.", "Our tests had no ²H, and no ¹⁴N in a molecule. Where water or a CH₃, NH₃ or NH₄ group turns, a measured coupling is an average, and can be far smaller.", "The remaining notes are on the crystal's structure and ground state.", "In a crystal of molecules, the gap in r²SCAN+rVV10 was typically 35 to 45% narrower than by G₀W₀ in our tests."], "caution": "Some of these results are doubtful; see the notes after them.", "values": {"sites": {"C1": {"Vzz_1e21_V_per_m2": -3.72, "asymmetry": 0.76}, "C2": {"Vzz_1e21_V_per_m2": -4.3, "asymmetry": 0.76}, "C3": {"Vzz_1e21_V_per_m2": -2.3, "asymmetry": 0.7}, "C4": {"Vzz_1e21_V_per_m2": -2.66, "asymmetry": 0.31}, "C5": {"Vzz_1e21_V_per_m2": -2.15, "asymmetry": 0.64}, "C6": {"Vzz_1e21_V_per_m2": -2.76, "asymmetry": 0.35}, "H1": {"Vzz_1e21_V_per_m2": 2.66, "asymmetry": 0.06, "isotope": "2H", "quadrupole_coupling_size_MHz": 0.184, "highest_NQR_line_MHz": 0.14}, "H2": {"Vzz_1e21_V_per_m2": 2.84, "asymmetry": 0.06, "isotope": "2H", "quadrupole_coupling_size_MHz": 0.196, "highest_NQR_line_MHz": 0.15}, "H3": {"Vzz_1e21_V_per_m2": 2.72, "asymmetry": 0.09, "isotope": "2H", "quadrupole_coupling_size_MHz": 0.188, "highest_NQR_line_MHz": 0.145}, "H4": {"Vzz_1e21_V_per_m2": 2.8, "asymmetry": 0.09, "isotope": "2H", "quadrupole_coupling_size_MHz": 0.193, "highest_NQR_line_MHz": 0.149}, "H5": {"Vzz_1e21_V_per_m2": 2.51, "asymmetry": 0.09, "isotope": "2H", "quadrupole_coupling_size_MHz": 0.174, "highest_NQR_line_MHz": 0.134}, "H6": {"Vzz_1e21_V_per_m2": 2.73, "asymmetry": 0.07, "isotope": "2H", "quadrupole_coupling_size_MHz": 0.189, "highest_NQR_line_MHz": 0.145}, "N1": {"Vzz_1e21_V_per_m2": -8.73, "asymmetry": 0.86, "Vzz_axis": "at 32° to its shortest bond (to C)", "isotope": "14N", "quadrupole_coupling_size_MHz": 4.31, "highest_NQR_line_MHz": 4.16}, "N2": {"Vzz_1e21_V_per_m2": -6.88, "asymmetry": 0.48, "Vzz_axis": "at 88° to its shortest bond (to C)", "isotope": "14N", "quadrupole_coupling_size_MHz": 3.4, "highest_NQR_line_MHz": 2.96}, "N3": {"Vzz_1e21_V_per_m2": -8.06, "asymmetry": 0.01, "Vzz_axis": "at 51° to its shortest bond (to C)", "isotope": "14N", "quadrupole_coupling_size_MHz": 3.98, "highest_NQR_line_MHz": 3.0}, "N4": {"Vzz_1e21_V_per_m2": -9.08, "asymmetry": 0.73, "Vzz_axis": "at 32° to its shortest bond (to C)", "isotope": "14N", "quadrupole_coupling_size_MHz": 4.49, "highest_NQR_line_MHz": 4.19}, "N5": {"Vzz_1e21_V_per_m2": -7.92, "asymmetry": 0.03, "Vzz_axis": "at 51° to its shortest bond (to C)", "isotope": "14N", "quadrupole_coupling_size_MHz": 3.92, "highest_NQR_line_MHz": 2.97}, "N6": {"Vzz_1e21_V_per_m2": -6.31, "asymmetry": 0.55, "Vzz_axis": "at 89° to its shortest bond (to C)", "isotope": "14N", "quadrupole_coupling_size_MHz": 3.12, "highest_NQR_line_MHz": 2.77}}}, "structure": {"cell": {"a": 12.353, "b": 4.066, "c": 16.006, "beta": 127.56}, "sites": [["C", "2e", 0, 0.0489, 0.25], ["C", "2f", 0.5, 0.7072, 0.25], ["C", "4g", 0.125, 0.4385, 0.653], ["C", "4g", 0.2107, 0.3464, 0.3005], ["C", "4g", 0.2826, 0.2184, 0.0358], ["C", "4g", 0.4645, 0.032, 0.5926], ["H", "4g", 0.0693, 0.1031, 0.8192], ["H", "4g", 0.115, 0.2937, 0.5921], ["H", "4g", 0.1935, 0.3745, 0.9883], ["H", "4g", 0.2769, 0.2648, 0.3815], ["H", "4g", 0.4251, 0.4408, 0.7482], ["H", "4g", 0.4462, 0.1382, 0.8946], ["N", "4g", 0.0229, 0.386, 0.1357], ["N", "4g", 0.0802, 0.2475, 0.2315], ["N", "4g", 0.2423, 0.454, 0.7534], ["N", "4g", 0.3124, 0.0663, 0.1204], ["N", "4g", 0.3728, 0.1651, 0.0148], ["N", "4g", 0.4297, 0.0929, 0.656]], "relaxed_in": "r²SCAN+rVV10", "starting_structure": "a measured one from the Crystallography Open Database"}, "ground_state": {"method": "r²SCAN+rVV10", "program": "dft", "energy_above_hull_meV_per_atom": 254, "magnetic_order": "none"}, "notes_on_the_results": {"notes": ["By Löwdin's projections, N1's p orbital along the axis of Vzz holds 1.54 electrons, and the two across it 1.13 each on average; N3's p orbital along the axis of Vzz holds 1.58 electrons, and the two across it 1.17 each on average; N4's p orbital along the axis of Vzz holds 1.55 electrons, and the two across it 1.12 each on average. These counts move charge from anions to cations, so they compare only between sites with like neighbours, and to about 0.03 electron. In our tests such counts followed large changes of a gradient, but not always those of about 10%.", "Where the asymmetry is near 1, Vzz's sign and axis say little.", "The remaining notes are on the crystal's structure and ground state.", "Its volume ends 5% smaller than in the measured structure from which it began. The calculation leaves out thermal and zero-point expansion."]}, "run_times": {"this_property": ["r²SCAN+rVV10 single point with electric field gradients (68 atoms, 60 k-points): 32 s on 16 vCPUs (Intel Xeon).", "r²SCAN+rVV10 single point (68 atoms, 60 k-points): 48 s on 16 vCPUs (Intel Xeon).", "Together these used 21 vCPU-minutes."]}}